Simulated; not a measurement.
{"formula": "Ac3As2Se", "space_group": "Immm", "property": "plasma frequency and Fermi velocity", "method": {"name": "r²SCAN+rVV10", "program": "The DFT code and BoltzTraP2 26.3.1", "known_error": "In our tests on 28 metals, its plasma frequencies missed the measured ones by 13% in the median and were mostly too high, most of all in the magnets Fe and FeSn, at 1.7 and 2.6 times the measured."}, "notes": ["BoltzTraP2 interpolated the bands from 192 irreducible k-points. The sums over the Fermi surface are at 300 K, without spin–orbit coupling. The plasma frequency is Drude's, unscreened. All electrons are taken to have one mean free path λ, which isn't calculated. Correlations that make electrons heavier are left out."], "structure": {"cell": {"a": 4.509, "b": 6.365, "c": 13.529}, "sites": [["Ac", "2a", 0, 0, 0], ["Ac", "4i", 0, 0, 0.3284], ["As", "4j", 0.5, 0, 0.1654], ["Se", "2d", 0.5, 0, 0.5]], "relaxed_in": "r²SCAN+rVV10", "starting_structure": "a calculated one from the Alexandria database"}, "values": {"plasma_frequency_eV": 3.67, "rms_fermi_velocity_1e5_m_per_s": 7.64, "resistivity_times_mean_free_path_1e-16_ohm_m2": 28.3, "lowest_plasma_frequency_eV": 3.43, "highest_plasma_frequency_eV": 3.81, "resistivity_times_mean_free_path_along_best_axis_1e-16_ohm_m2": 26.9, "resistivity_times_mean_free_path_along_worst_axis_1e-16_ohm_m2": 31.4}, "ground_state": {"method": "r²SCAN+rVV10", "program": "dft", "energy_above_hull_meV_per_atom": 0, "magnetic_order": "none"}, "notes_on_the_results": {"notes": ["The plasma frequency is 3.81 eV along c, 3.77 along b and 3.43 along a, with a root mean square of 3.67. On their own k-mesh, these sums have 0.29 states per eV and atom at the Fermi level.", "The resistivity times λ is 26.9 × 10⁻¹⁶ Ω m² along b, 27.0 along c and 31.4 along a, with a harmonic mean of 28.3."]}, "run_times": {"this_property": ["r²SCAN+rVV10 single point with band energies (6 atoms, 240 k-points, bands at 77 k-points): 60 s on 4 vCPUs (Intel Xeon).", "r²SCAN+rVV10 single point with band energies, 2 runs (6 atoms, 240 k-points): 25 s (bands at 192 k-points) and 31 s (bands at 320 k-points) on 16 vCPUs (Intel Xeon).", "BoltzTraP2, band interpolation and Boltzmann transport, 2 runs (6 atoms, 3 bands): 8 s (77 irreducible k-points) and 8 s (192 irreducible k-points) on 4 vCPUs (AMD EPYC).", "Together these used 20 vCPU-minutes."]}}